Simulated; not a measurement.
{"formula": "W3Te4Se2", "space_group": "P3m1", "property": "second-order optical susceptibility", "method": {"name": "r²SCAN perturbation theory to third order, for the electrons at low frequency with the ions held, on the structure from r²SCAN+rVV10", "program": "The DFT code, with our own scripts for the figures over directions", "known_error": "The error of these figures isn't known, since our tests against measurement counted no such run."}, "notes": ["The response has local fields but no excitons, and keeps r²SCAN's own gap, which is about 1.0 eV on its k-mesh, though a mesh can miss the band edges.", "If spin–orbit coupling, which this response leaves out, makes the real gap narrower than r²SCAN's is without it, the electrons' response is probably larger, and if it closes or inverts the gap these values don't hold.", "The remaining notes are on the crystal's structure and ground state.", "The ground state's two gaps alone don't show whether spin–orbit coupling has inverted the bands.", "With spin–orbit coupling a gap in r²SCAN+rVV10 is usually too narrow, unless the bands are inverted, so it needn't be nearer the real one than the gap without."], "caution": "Some of these results are doubtful; see the notes after them.", "structure": {"cell": {"a": 3.451, "c": 21.485}, "sites": [["W", "1a", 0, 0, 0], ["W", "1a", 0, 0, 0.348], ["W", "1b", "1/3", "2/3", 0.6652], ["Te", "1a", 0, 0, 0.5798], ["Te", "1a", 0, 0, 0.7506], ["Te", "1b", "1/3", "2/3", 0.0853], ["Te", "1b", "1/3", "2/3", 0.9146], ["Se", "1b", "1/3", "2/3", 0.2729], ["Se", "1b", "1/3", "2/3", 0.4232]], "relaxed_in": "r²SCAN+rVV10", "starting_structure": "a calculated one from the Alexandria database"}, "values": {"powder_d_pm_per_V": null, "largest_d_with_pump_and_harmonic_polarised_alike_pm_per_V": null}, "ground_state": {"method": "r²SCAN+rVV10", "program": "dft", "energy_above_hull_meV_per_atom": 61, "magnetic_order": "none"}, "notes_on_the_results": {"notes": ["This run failed a check, so its figures are only in these notes, as calculated, and aren't given as values. In r²SCAN+rVV10 the least direct gap is only 0.43 eV, under our limit of 0.7 eV, below which a response of third order depends strongly on the gap, and may not be converged.", "d = χ⁽²⁾/2 in pm/V, with x along a and z along c: d₂₂ = −25.5, d₃₃ = −23.2, d₃₁ = +9.25, and symmetry gives the rest.", "Kurtz and Perry's root mean square over orientations, as for a powder, is 20.9 pm/V. With the pump and its harmonic polarised alike, d reaches 29.3 pm/V, at θ = 76° from z and φ = 30° from x.", "The electrons' refractive index at low frequency is 4.051 for light polarised across c and 2.537 along it. Miller's ratio, the powder's d over the cube of the mean susceptibility of 12.1, is 0.012 pm/V. The run bounds its own numerical error at 0.13 pm/V in an entry of d.", "The remaining notes are on the crystal's structure and ground state.", "In a separate calculation of its elastic constants at 0 K, a strain lowered the structure's energy, so it came out mechanically unstable. These values are for it undistorted.", "In r²SCAN+rVV10, a gap as narrow as this crystal's is often half the real one, or less."]}, "run_times": {"this_property": ["r²SCAN DFPT Raman tensors and χ⁽²⁾ with their ground state (9 atoms, 98 k-points, 288-point k-mesh for the density and further k-points of its own for the field's response): 8.2 min on 16 vCPUs (Intel Xeon)."]}}